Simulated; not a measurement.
{"formula": "SrLaCoMnO6", "space_group": "Cm", "property": "electric field gradients and quadrupole couplings", "method": {"name": "r²SCAN+U (U = 2.3 eV on Co and 1.7 eV on Mn)", "program": "dft", "known_error": "In our tests on 74 crystals, none a known magnet or with a U, 83 quadrupole couplings lay typically 10% from the measured ones, but small ones can be far off, and in four salts with nearly degenerate d orbitals Fe's Mössbauer splittings were mostly 1.6 to 3 times too large."}, "notes": ["The gradients are for atoms at rest. Vzz is the tensor's principal value of largest size. A coupling is the size of eQVzz/h, for the isotope's tabulated quadrupole moment Q (Stone, IAEA, INDC(NDS)-0833, 2021). A site's number counts its element's sites in the structure's order.", "The remaining notes are on the crystal's structure and ground state.", "In our tests on oxides, the gap in r²SCAN with a U missed measured ones by 0.5 eV on average, and was about as often too wide as too narrow.", "r²SCAN+U can choose the wrong magnetic order, or give one to a crystal that really has none.", "With a U, an order of the d orbitals can distort a crystal far more than it really does."], "caution": "The crystal's structure or ground state is in some doubt; see the notes after the results.", "values": {"sites": {"Sr": {"Vzz_1e21_V_per_m2": -1.95, "asymmetry": 0.17, "isotope": "87Sr", "quadrupole_coupling_size_MHz": 14.4, "highest_NQR_line_MHz": 2.39}, "La": {"Vzz_1e21_V_per_m2": -3.9, "asymmetry": 0.02, "isotope": "139La", "quadrupole_coupling_size_MHz": 19.4, "highest_NQR_line_MHz": 4.16}, "Co": {"Vzz_1e21_V_per_m2": 14.6, "asymmetry": 0.03, "Vzz_axis": "towards a neighbouring O", "isotope": "59Co", "quadrupole_coupling_size_MHz": 149, "highest_NQR_line_MHz": 31.8}, "Mn": {"Vzz_1e21_V_per_m2": 2.04, "asymmetry": 0.06, "isotope": "55Mn", "quadrupole_coupling_size_MHz": 16.3, "highest_NQR_line_MHz": 4.89}, "O1": {"Vzz_1e21_V_per_m2": 9.1, "asymmetry": 0.33, "isotope": "17O", "quadrupole_coupling_size_MHz": 5.63, "highest_NQR_line_MHz": 1.66}, "O2": {"Vzz_1e21_V_per_m2": 8.88, "asymmetry": 0.24, "isotope": "17O", "quadrupole_coupling_size_MHz": 5.5, "highest_NQR_line_MHz": 1.63}, "O3": {"Vzz_1e21_V_per_m2": 8.87, "asymmetry": 0.36, "isotope": "17O", "quadrupole_coupling_size_MHz": 5.49, "highest_NQR_line_MHz": 1.61}, "O4": {"Vzz_1e21_V_per_m2": 8.73, "asymmetry": 0.31, "isotope": "17O", "quadrupole_coupling_size_MHz": 5.41, "highest_NQR_line_MHz": 1.59}}}, "structure": {"cell": {"a": 9.308, "b": 5.502, "c": 5.547, "beta": 126.2}, "sites": [["Sr", "2a", 0, 0, 0], ["La", "2a", 0.4992, 0, 0.4943], ["Co", "2a", 0.2497, 0, 0.7506], ["Mn", "2a", 0.7498, 0, 0.2503], ["O", "2a", 0.0009, 0, 0.5443], ["O", "2a", 0.4989, 0, 0.9449], ["O", "4b", 0.2237, 0.2607, 0.4689], ["O", "4b", 0.2761, 0.2529, 0.0386]], "relaxed_in": "r²SCAN+U (U = 2.3 eV on Co and 1.7 eV on Mn)", "starting_structure": "a calculated one from the Alexandria database"}, "ground_state": {"method": "r²SCAN+U", "program": "dft", "energy_above_hull_meV_per_atom": 0, "magnetic_order": "antiferromagnetic", "kind_of_order_is_decided_in_this_method": false}, "notes_on_the_results": {"notes": ["Among the atoms of Co, Vzz lies along 2 different directions.", "By Löwdin's projections, Co's d orbitals hold 6.88 electrons, and dxy + dx²−y² − (dxz + dyz)/2 − dz² is +0.67, with z along the axis of Vzz. These counts move charge from anions to cations, so they compare only between sites with like neighbours, and to about 0.03 electron. A positive imbalance makes Vzz more positive, but uneven p orbitals, which aren't counted, often outweigh it.", "The gradients are those of the magnetic state, whose order, uneven filling of the orbitals or slight distortion can give a site a gradient or an asymmetry that the structure's symmetry forbids. Where it makes a site's atoms differ, the largest is given. Vzz runs from −1.95 to −1.88 at Sr, from +7.12 to +9.10 at O1 and from +7.00 to +8.88 at O2. An NQR line leaves out the hyperfine field of that order, which would split it.", "The remaining notes are on the crystal's structure and ground state.", "The crystal's relaxation began in space group F-43m with 10 atoms in the primitive cell, and didn't keep that symmetry.", "The electrons with a U may settle in several states, and this is the lowest that a search found in this cell."]}, "run_times": {"this_property": ["r²SCAN+U single point with electric field gradients (40 atoms, 96 k-points, spin-polarised): 2.6 min on 16 vCPUs (AMD EPYC).", "r²SCAN+U single point (40 atoms, 96 k-points, spin-polarised): 3.0 min on 16 vCPUs (AMD EPYC).", "Together these used 90 vCPU-minutes."]}}